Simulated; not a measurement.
{"formula": "Ba2Pd8As", "space_group": "Amm2", "property": "orbital make-up of the electronic states", "method": {"name": "r²SCAN, with Löwdin's projections of the states", "program": "our DFT code", "known_error": "In our tests on 61 crystals, our DFT code and VASP agreed within 0.05 eV on a centre and 1 point on a share nine times in ten, but another choice of orbitals often changes a share by 10 to 60% of itself, and typically moves a centre by 0.1 eV, or by 0.3 for an early metal's d and 0.7 for a metal's p."}, "notes": ["Our DFT code projects the states on free atoms' orbitals, made orthogonal by Löwdin's method, and our own script averages over energy, so counts and shares are approximate.", "A shell's centre is the mean energy of the middle 80% of its filled states, over all its element's atoms, and its marks are the means around their 10% and 90% points. Its count includes its share of the bonds, so a formally empty shell has one too.", "Energies are from the Fermi level, and states are counted down to −12 eV, or −17 for Ba 5p, As 4s and As 4p. A shell may have gaps between its marks, so its centre is a mean and needn't be a level. Weight in a distant band can pull a mark far out, and the centre too.", "Densities of states are of both spins, and are converged to about 5%, except beside narrow peaks and in dips. Those at the Fermi level are averaged over about 0.1 eV, so beside a steep edge they take in its tail.", "The rest of the states lies in shells that aren't named, such as most elements' outer s, or in no orbital, as between the atoms. Most metals' empty p shells aren't projected on, so their neighbours' counts and shares take in part of that weight.", "The empty d shell of Ba is projected on for the shares, and not for the counts.", "The d shell of Ba is wide enough to take in part of the neighbours' states, so its weight at the Fermi level can be too high.", "These states are calculated without spin–orbit coupling, which would split Ba 5p."], "values": {"filled_shells": {"Ba 5p": {"electrons_per_atom": 6.0, "centre_eV": -12.92, "lower_mark_eV": -13.2, "upper_mark_eV": -11.6}, "Pd 4d": {"electrons_per_atom": 9.4, "centre_eV": -2.47, "lower_mark_eV": -4.1, "upper_mark_eV": -0.9}, "As 4s": {"electrons_per_atom": 1.6, "centre_eV": -11.84, "lower_mark_eV": -13.1, "upper_mark_eV": -7.0}, "As 4p": {"electrons_per_atom": 3.7, "centre_eV": -4.06, "lower_mark_eV": -5.7, "upper_mark_eV": -0.8}}, "states_at_the_fermi_level_per_eV_per_atom": 0.46, "mean_states_per_eV_per_atom_in_ranges_from_the_fermi_level": {"−1.5 to 0 eV": 1.21, "−0.3 to 0 eV": 0.61, "0 to 0.3 eV": 0.38, "0 to 1.5 eV": 0.34}, "shares_at_the_fermi_level_percent": {"Pd 4d": 70, "As 4p": 8, "Ba 5d": 6, "the rest": 15}, "states_at_the_fermi_level_per_eV_per_atom_of_its_element": {"Ba 5d": 0.16, "Pd 4d": 0.44, "As 4s": 0.022, "As 4p": 0.4}}, "structure": {"cell": {"a": 4.392, "b": 18.387, "c": 5.429}, "sites": [["Ba", "4d", 0, 0.1209, 0], ["Pd", "2a", 0, 0, 0.4927], ["Pd", "2b", 0.5, 0, 0.1532], ["Pd", "4d", 0, 0.2081, 0.5022], ["Pd", "4e", 0.5, 0.1162, 0.4936], ["Pd", "4e", 0.5, 0.2507, 0.253], ["As", "2b", 0.5, 0, 0.6995]], "relaxed_in": "r²SCAN", "starting_structure": "a calculated one, made by putting other elements into a structure from the Materials Project or the Crystallography Open Database and relaxing it with the learned potential PET-OMat"}, "ground_state": {"method": "r²SCAN", "program": "our DFT code", "energy_above_hull_meV_per_atom": 0, "magnetic_order": "none"}, "notes_on_the_results": {"notes": ["Within 1.5 eV of the Fermi level the density of states, per eV and atom and averaged over about 0.1 eV, is highest (1.90) at −1.25 eV. Within 1.5 eV of the Fermi level it is lowest (0.21) at the upper end of that range."]}, "run_times": {"this_property": ["Our DFT code, r²SCAN single point with density of states, 2 runs (11 atoms, 392 k-points, 2,535-point k-mesh for the density of states): 1.7 to 1.8 min each on 16 vCPUs (AMD EPYC).", "Of these, the runs added for the analysis of the shells (methods run: r²SCAN) used 29 vCPU-minutes.", "Of these, the runs added for the analysis of the Fermi level (methods run: r²SCAN) used 28 vCPU-minutes.", "A calculation may also rest on runs that weren't added for it."]}}